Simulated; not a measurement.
{"formula": "Mg2ZrRh4Sn", "space_group": "P4/mmm", "property": "Mössbauer parameters", "of": {"nucleus": "119Sn"}, "method": {"name": "r²SCAN", "program": "dft", "known_error": "In our tests its isomer shifts missed 27 measured ones by 0.12 mm/s on average, and its splittings were typically a quarter off, and too large for tin(II)."}, "notes": ["The parameters are for atoms at rest. Velocities are for the γ ray of 23.87 keV.", "The isomer shift is against CaSnO₃ or SnO₂, from the density at the nucleus by a straight line that is fitted to the measured shifts of 27 sites. How well it ranks similar crystals hasn't been tested.", "The values leave out spin–orbit coupling."], "values": {"sites": {"Sn": {"isomer_shift_mm_per_s": 1.24, "quadrupole_splitting_mm_per_s": 0}}}, "structure": {"cell": {"a": 4.425, "c": 6.455}, "sites": [["Mg", "1a", 0, 0, 0], ["Mg", "1d", 0.5, 0.5, 0.5], ["Zr", "1b", 0, 0, 0.5], ["Rh", "4i", 0, 0.5, 0.2474], ["Sn", "1c", 0.5, 0.5, 0]], "relaxed_in": "r²SCAN", "starting_structure": "a calculated one from the Open Quantum Materials Database"}, "ground_state": {"method": "r²SCAN", "program": "dft", "energy_above_hull_meV_per_atom": 0, "magnetic_order": "none"}, "notes_on_the_results": {"notes": ["By Löwdin's projections, Sn's valence shell holds 1.35 s and 3.10 p electrons. These counts move charge from anions to cations, so they compare only between sites with like neighbours, and to about 0.03 electron. In a few test crystals an s electron was worth about +3.6 mm/s of shift, and a p electron −0.4."]}, "run_times": {"this_property": ["r²SCAN single point with electric field gradients (8 atoms, 3,042 k-points): 8 s on 16 vCPUs (AMD EPYC).", "r²SCAN single point with electric field gradients (8 atoms, 1,400 k-points): 22 s on 4 vCPUs (AMD EPYC).", "r²SCAN single point (8 atoms, 720 k-points): 18 s on 4 vCPUs (AMD EPYC).", "Together these used 4.8 vCPU-minutes."]}}